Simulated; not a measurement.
{"formula": "YMgRh4In2", "space_group": "P4/mmm", "property": "shifts of the vibrations at Γ with pressure", "method": {"name": "harmonic modes at Γ, from force constants by perturbation theory in r²SCAN, in cells with 2% less and more volume, with the shape and atoms relaxed", "program": "The DFT code, with our own scripts for the modes and their slopes", "known_error": "In our only test on a metal, Sb, the slope was nearly twice the measured one, while in 14 insulators without moments, half of 62 measured slopes, all under 10 cm⁻¹ per GPa, were met within 0.4."}, "notes": ["A Grüneisen parameter is −d ln ν/d ln V, and a slope is that times the frequency over the bulk modulus, both at zero pressure and 0 K.", "In our tests, two codes' Grüneisen parameters differed by up to 0.15 for lines above 170 cm⁻¹, and mostly by up to 0.4 for those from 90 to 150, and none under 90 was compared. For a line near 90 cm⁻¹ that pressure softens fast, they were −5.9 and −4.4.", "In our tests on 20 non-magnetic metals in r²SCAN, 1.5 times the k-points along each axis changed the highest line's Grüneisen parameter by 3% or less in 18, and by 10 and 14% in the other two.", "The k-points can move a metal's low modes far: in our tests a denser mesh raised one by half in one metal, and made a large imaginary one real in another."], "caution": "Some of these results are doubtful; see the notes after them.", "structure": {"cell": {"a": 4.551, "c": 6.475}, "sites": [["Y", "1a", 0, 0, 0], ["Mg", "1d", 0.5, 0.5, 0.5], ["Rh", "4i", 0, 0.5, 0.2624], ["In", "1b", 0, 0, 0.5], ["In", "1c", 0.5, 0.5, 0]], "relaxed_in": "r²SCAN", "starting_structure": "a calculated one from the Open Quantum Materials Database"}, "values": {"highest_mode_slope_cm-1_per_GPa": 3.4, "highest_mode_gruneisen_parameter": 1.83, "least_gruneisen_parameter_of_modes_from_50_cm-1": 1.3, "modes": [{"frequency_cm-1": 97, "symmetry": "Eu", "allowed_in": "infrared", "gruneisen_parameter": 1.3, "slope_cm-1_per_GPa": 0.8, "kinetic_energy_and_motion": "Rh 60%, In 37%"}, {"frequency_cm-1": 120, "symmetry": "A2u", "allowed_in": "infrared", "gruneisen_parameter": 2.3, "slope_cm-1_per_GPa": 1.9, "kinetic_energy_and_motion": "In 80%, Y 17%"}, {"frequency_cm-1": 123, "symmetry": "Eg", "allowed_in": "Raman", "gruneisen_parameter": 2.2, "slope_cm-1_per_GPa": 1.8, "kinetic_energy_and_motion": "Rh 100%"}, {"frequency_cm-1": 136, "symmetry": "Eu", "allowed_in": "infrared", "gruneisen_parameter": 2.2, "slope_cm-1_per_GPa": 2.0, "kinetic_energy_and_motion": "In 44%, Y 29%, Rh 23%"}, {"frequency_cm-1": 151, "symmetry": "B2u", "allowed_in": "neither Raman nor infrared", "gruneisen_parameter": 1.8, "slope_cm-1_per_GPa": 1.8, "kinetic_energy_and_motion": "Rh 100%"}, {"frequency_cm-1": 157, "symmetry": "A1g", "allowed_in": "Raman", "gruneisen_parameter": 2.2, "slope_cm-1_per_GPa": 2.3, "kinetic_energy_and_motion": "Rh 100%"}, {"frequency_cm-1": 157, "symmetry": "B1g", "allowed_in": "Raman", "gruneisen_parameter": 2.3, "slope_cm-1_per_GPa": 2.5, "kinetic_energy_and_motion": "Rh 100%"}, {"frequency_cm-1": 160, "symmetry": "Eg", "allowed_in": "Raman", "gruneisen_parameter": 2.3, "slope_cm-1_per_GPa": 2.5, "kinetic_energy_and_motion": "Rh 100%"}, {"frequency_cm-1": 176, "symmetry": "A2u", "allowed_in": "infrared", "gruneisen_parameter": 2.17, "slope_cm-1_per_GPa": 2.6, "kinetic_energy_and_motion": "In 60%, Rh 37%"}, {"frequency_cm-1": 177, "symmetry": "Eu", "allowed_in": "infrared", "gruneisen_parameter": 2.0, "slope_cm-1_per_GPa": 2.4, "kinetic_energy_and_motion": "In 64%, Rh 21%"}, {"frequency_cm-1": 207, "symmetry": "Eu", "allowed_in": "infrared", "gruneisen_parameter": 2.1, "slope_cm-1_per_GPa": 3.0, "kinetic_energy_and_motion": "Y 44%, Rh 33%, In 21%"}, {"frequency_cm-1": 219, "symmetry": "A2u", "allowed_in": "infrared", "gruneisen_parameter": 1.58, "slope_cm-1_per_GPa": 2.4, "kinetic_energy_and_motion": "Y 65%, In 22%"}, {"frequency_cm-1": 267, "symmetry": "A2u", "allowed_in": "infrared", "gruneisen_parameter": 1.63, "slope_cm-1_per_GPa": 3.0, "kinetic_energy_and_motion": "Mg 88%"}, {"frequency_cm-1": 275, "symmetry": "Eu", "allowed_in": "infrared", "gruneisen_parameter": 1.83, "slope_cm-1_per_GPa": 3.4, "kinetic_energy_and_motion": "Mg 88%"}], "bulk_modulus_GPa": 147, "percent_change_of_axes_for_1_percent_of_volume": {"a": 0.34, "c": 0.32}}, "ground_state": {"method": "r²SCAN", "program": "dft", "energy_above_hull_meV_per_atom": 0, "magnetic_order": "none"}, "notes_on_the_results": {"notes": ["If it's really a metal, free electrons largely hide the infrared lines.", "A separate calculation of its harmonic spectrum, by frozen waves, found no imaginary mode at its own wavevectors."]}, "run_times": {"this_property": ["r²SCAN relaxation in a fixed cell, 5 runs (8 atoms, 640 k-points): from 7 s (1 step) to 27 s (2 steps) on 16 vCPUs (Intel Xeon), summing to 63 s.", "r²SCAN DFPT Γ-point phonons with their ground state, 3 runs (8 atoms, 640 k-points): 12 to 36 min each on 16 vCPUs (Intel Xeon), summing to 62 min.", "Together these used 17 vCPU-hours."]}}